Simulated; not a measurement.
{"formula": "Rb3VO2S2", "space_group": "Fmm2", "property": "spin–orbit splittings at the band edges", "method": {"name": "r²SCAN with spin–orbit coupling", "program": "dft", "known_error": "In our tests on 11 semiconductors with no atom heavier than tellurium, r²SCAN's split-off energies were typically 5% under the measured ones (in Carrier and Wei, arXiv:cond-mat/0403409), while its gaps are usually too narrow, and its spin splittings have had only one test against measurement (Sakano et al., arXiv:1205.3005)."}, "notes": ["The bands, and so the gap, were made self-consistent with spin–orbit coupling, with no atom moved.", "Coordinates of k are in the reciprocal axes of the conventional cell.", "The remaining notes are on the crystal's structure and ground state.", "In our tests on thirteen oxides of pentavalent V, the gap in r²SCAN was from 13% narrower than the measured one to 30% wider, and more often wider."], "caution": "The crystal's structure or ground state is in some doubt; see the notes after the results.", "structure": {"cell": {"a": 10.215, "b": 10.361, "c": 7.884}, "sites": [["Rb", "4a", 0, 0, 0], ["Rb", "8b", 0.25, 0.25, 0.1566], ["V", "4a", 0, 0, 0.5528], ["O", "8d", 0.1322, 0, 0.6765], ["S", "8c", 0, 0.1769, 0.3953]], "relaxed_in": "r²SCAN+rVV10", "starting_structure": "a calculated one, made by putting other elements into a structure from the Materials Project or the Crystallography Open Database and relaxing it with the learned potential PET-OMat"}, "values": {"r²SCAN_gap_without_the_coupling_eV": 2.5, "r²SCAN_gap_with_the_coupling_eV": 2.5, "valence_top_at": "zone-boundary point k = (0, 1, 0)", "conduction_bottom_at": "zone-boundary point k = (0, 0, 1)", "valence_spin_splitting_meV": 0, "valence_spin_splitting_coefficient_α_eV_Å": "under 0.05", "conduction_spin_splitting_meV": 0, "conduction_spin_splitting_coefficient_α_eV_Å": "under 0.05"}, "ground_state": {"method": "r²SCAN+rVV10", "program": "dft", "energy_above_hull_meV_per_atom": 35, "magnetic_order": "none"}, "notes_on_the_results": {"notes": ["Without the coupling, neither edge is a threefold level that lies clear of the other bands, so no split-off energy is given.", "Spins at the valence edge: the band's two branches lie within 1 meV of each other. Near the zone-boundary point k = (0, 1, 0) they have no splitting that is linear in k, or one with a coefficient under 0.05 eV Å. The fit gives about 0.027, which is too small to be resolved here.", "Spins at the conduction edge: the band's two branches lie within 1 meV of each other. Near the zone-boundary point k = (0, 0, 1) they have no splitting that is linear in k, or one with a coefficient under 0.05 eV Å. The fit gives about 0.033, which is too small to be resolved here.", "The remaining notes are on the crystal's structure and ground state.", "The crystal's relaxation moved far from the starting structure."]}, "run_times": {"this_property": ["r²SCAN single point, 2 runs (8 atoms): 11 s (4×4×4 k-mesh) and 18 s (192 k-points) on 4 vCPUs (Intel Xeon).", "r²SCAN single point with band energies, 2 runs (8 atoms, 4×4×4 k-mesh): 6 s (bands at 16 k-points) and 19 s (bands at 57 k-points) on 4 vCPUs.", "r²SCAN+SOC single point with band energies (8 atoms, 4×4×4 k-mesh, with a search for the band edges over many further k-points): 26 s on 16 vCPUs (Intel Xeon).", "Together these used 11 vCPU-minutes."]}}